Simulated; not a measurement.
{"formula": "ErNiSb", "space_group": "F-43m", "property": "Raman spectrum", "method": {"name": "harmonic modes at Γ, from force constants, Born charges and Raman tensors by perturbation theory in r²SCAN, with Placzek's formula for a powder's areas at 532 nm and 300 K, off resonance", "program": "Our DFT code, with our own scripts for the modes, their symmetries and their areas", "known_error": "In our tests on 40 insulators, half of 110 measured Raman lines were met within 1.4%, and nine in ten within 7%; the line of largest area was the one that is measured strongest in 8 of 10 crystals (whose spectra we took from memory), and no efficiency was set against a measured one."}, "notes": ["Strongest means of largest area. Widths aren't calculated, and a narrow line may stand taller.", "Only a few kinds of bond are examined in naming a mode's motion, so it may also stretch others.", "Our tests of these vibrations against measurement had no crystal with a partly filled 4f shell in the core.", "Stability away from Γ wasn't calculated.", "The values leave out spin–orbit coupling.", "The remaining notes are on the crystal's structure and ground state.", "Er is calculated as trivalent, with its 4f electrons held in the core, so their moment and levels are left out. Its PAW file is pslibrary's, regenerated with an added f projector that was set by agreement with VASP.", "The ground state's values with spin–orbit coupling are our DFT code's without it, plus the changes that VASP finds in r²SCAN, since our DFT code can't add it with our PAW files that hold 4f electrons in the core."], "caution": "Some of these results are doubtful; see the notes after them.", "values": {"lines_allowed_by_symmetry": 2, "strongest_line_cm-1": 180, "strongest_line_percent_of_area": 85, "strongest_line_efficiency_1e-9_per_cm_per_sr": 9600, "total_efficiency_1e-9_per_cm_per_sr": 11000, "lines": [{"frequency_cm-1": 162, "symmetry": "T2", "area_percent_of_strongest": 18, "kinetic_energy_and_motion": "Sb 57%, Er 43%"}, {"frequency_cm-1": 180, "symmetry": "T2", "area_percent_of_strongest": 100, "kinetic_energy_and_motion": "Ni 83%; stretches Ni–Sb"}], "optical_modes_by_where_symmetry_allows_them": {"Raman and infrared": "2T2"}, "mean_electronic_permittivity": 16.6}, "structure": {"cell": {"a": 6.268}, "sites": [["Er", "4a", 0, 0, 0], ["Ni", "4c", 0.25, 0.25, 0.25], ["Sb", "4b", 0.5, 0.5, 0.5]], "relaxed_in": "r²SCAN", "starting_structure": "a measured one from the Crystallography Open Database"}, "ground_state": {"method": "r²SCAN", "program": "our DFT code", "energy_above_hull_meV_per_atom": 0, "magnetic_order_without_4f_moments": "none"}, "notes_on_the_results": {"notes": ["With a least direct gap of only 1.32 eV in r²SCAN, the Raman strengths are rough, and in our test a gap of 1.2 eV gave ZnO the wrong strongest line. They grow fast as a gap narrows, so any error in the gap shows in them, and a laser of 2.33 eV that is near the real gap, or above it, gives other strengths, by resonance.", "Polar modes are given at their transverse frequencies, with only the Raman area that is scattered within about 15 cm⁻¹ of those. Their longitudinal and oblique waves scatter at other frequencies, up to 194 cm⁻¹, and are left out of the lines, the total and the shares.", "The remaining notes are on the crystal's structure and ground state.", "Without spin–orbit coupling, a narrow gap in r²SCAN of a compound of Sb, Te, Hg or Tl can be too wide as well as too narrow."]}, "run_times": {"this_property": ["Our DFT code, r²SCAN DFPT Γ-point phonons, permittivity and Born charges with their ground state (3 atoms, 7×7×7 k-mesh, 10×10×10 non-uniform k-mesh for the field's response in a reduced basis): 1.9 min on 4 vCPUs (AMD EPYC).", "Our DFT code, r²SCAN DFPT Raman tensors and χ⁽²⁾ with their ground state (3 atoms, 5×5×5 k-mesh, 8×8×8 non-uniform k-mesh for the field's response in a reduced basis): 2.7 min on 16 vCPUs (AMD EPYC).", "Together these used 50 vCPU-minutes."]}}